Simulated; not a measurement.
{"formula": "CaSiTeO6", "space_group": "P312", "property": "Seebeck coefficient against doping and temperature", "of": {"carriers": "holes"}, "method": {"name": "Boltzmann equation at a constant relaxation time, on HSE06's bands with spin–orbit coupling, as our own script fitted them to its levels and r²SCAN's", "program": "The DFT code and BoltzTraP2 26.3.1", "known_error": "In our only tests with gaps over 1 eV in r²SCAN, on three oxides and TiCoSb, whose gaps reach 2.2 eV, it fell short of all 14 measured coefficients, typically by a third."}, "notes": ["BoltzTraP2 interpolated the bands from 82 k-points that symmetry leaves distinct, and misses further points near the edges by about 3 meV.", "Each mass is that of one parabolic band with as many holes and the same conductivity or Seebeck coefficient.", "The values without an axis are for grains of all orientations side by side.", "While one sign of carrier conducts, the coefficient depends on how the relaxation time changes with energy, and not on its length. The second set of values has scattering in proportion to the density of states, which in doped crystals missed measurements by more, nearly always falling short, and sometimes had the wrong sign.", "Doping only moves the Fermi level in the static crystal's bands, which is crude at 10²¹ per cm³. Phonon drag and polarons are left out, and whether the crystal can be so doped or so heated isn't calculated.", "The remaining notes are on the crystal's structure and ground state.", "The gap in r²SCAN is typically 20 to 30% too narrow, by our tests."], "caution": "Some of these results are doubtful; see the notes after them.", "values": {"net_doping_per_cm3": [1e+18, 1e+19, 1e+20, 1e+21], "seebeck_coefficient_microvolt_per_K": {"300 K": [826, 628, 429, 232], "600 K": [886, 688, 489, 291], "900 K": [914, 716, 517, 318]}, "seebeck_coefficient_with_scattering_by_density_of_states_microvolt_per_K": {"300 K": [785, 587, 389, 199], "600 K": [868, 670, 472, 276], "900 K": [914, 716, 518, 320]}, "seebeck_coefficient_by_axis_microvolt_per_K": {"a": {"300 K": [831, 632, 434, 237], "600 K": [893, 695, 497, 299], "900 K": [923, 724, 526, 328]}, "c": {"300 K": [821, 622, 424, 227], "600 K": [877, 679, 480, 282], "900 K": [902, 704, 505, 306]}}, "conductivity_over_relaxation_time_1e18_per_ohm_m_s": {"300 K": [0.0042, 0.042, 0.42, 4.0], "600 K": [0.003, 0.03, 0.3, 2.9], "900 K": [0.0024, 0.024, 0.24, 2.3]}, "conductivity_over_relaxation_time_by_axis_1e18_per_ohm_m_s": {"a": {"300 K": [0.0033, 0.033, 0.33, 3.2], "600 K": [0.0025, 0.025, 0.25, 2.4], "900 K": [0.0021, 0.021, 0.21, 2.0]}, "c": {"300 K": [0.0059, 0.059, 0.58, 5.6], "600 K": [0.004, 0.04, 0.4, 3.8], "900 K": [0.003, 0.03, 0.3, 2.9]}}, "fermi_level_below_the_valence_band_top_eV": {"300 K": [-0.19, -0.13, -0.07, -0.01], "600 K": [-0.44, -0.32, -0.2, -0.07], "900 K": [-0.69, -0.52, -0.34, -0.15]}, "conductivity_mass_in_electron_masses": {"300 K": [6.8, 6.8, 6.8, 7.1], "600 K": [9.4, 9.4, 9.5, 9.7], "900 K": [12, 12, 12, 12]}, "seebeck_mass_in_electron_masses": {"300 K": [13, 13, 13, 13], "600 K": [10, 10, 10, 10], "900 K": [8.6, 8.6, 8.6, 8.5]}, "highest_power_factor_over_relaxation_time_1e10_W_per_m_K2_s": {"300 K": 21, "600 K": 25, "900 K": 24}, "doping_at_that_power_factor_per_cm3": {"300 K": 1e+21, "600 K": 1e+21, "900 K": 1e+21}, "seebeck_coefficient_at_that_power_factor_microvolt_per_K": {"300 K": 232, "600 K": 291, "900 K": 318}, "gap_of_these_bands_eV": 5.47}, "structure": {"cell": {"a": 4.921, "c": 5.077}, "sites": [["Ca", "1a", 0, 0, 0], ["Si", "1d", "1/3", "2/3", 0.5], ["Te", "1f", "2/3", "1/3", 0.5], ["O", "6l", 0.019, 0.3848, 0.7034]], "relaxed_in": "r²SCAN", "starting_structure": "a calculated one, made by putting other elements into a structure from the Materials Project or the Crystallography Open Database and relaxing it with the learned potential PET-OMat"}, "ground_state": {"method": "r²SCAN", "program": "dft", "energy_above_hull_meV_per_atom": 10, "magnetic_order": "none"}, "notes_on_the_results": {"notes": ["The holes are so heavy that they may hop rather than move in bands, which the calculation assumes.", "The bands are r²SCAN's, corrected by a fit to HSE06's own levels at 52 k-points. Near the edges the fit misses a point that is left out of it by about 6 meV, on average.", "The bands have a gap of 5.47 eV, against a gap of 4.30 eV in r²SCAN with spin–orbit coupling.", "Within 0.3 eV of their top, the valence bands have maxima at a point near k = (0.67, −0.33, 0.25) (2 valleys), at a point near k = (0.14, 0.14, 0.31) (6 valleys, 0.05 eV lower), at a point near k = (0.19, 0.19, 0.11) (6 valleys, 0.10 eV lower), at M (3 valleys, in one spin–orbit branch, 0.11 eV lower) and further off at other points. Here k is in the reciprocal axes of the conventional cell. Valleys with a barrier of under 15 meV between them count as one. Where the coupling parts the spins, a valley that is named for a point may lie beside it.", "The highest power factor is sought among the dopings of 10¹⁷ to 10²¹ per cm³ that give the coefficient the carriers' own sign, and leave the Fermi level within 0.5 eV of the gap. At 300, 600 and 900 K it is still rising at one of those limits."]}, "run_times": {"this_property": ["r²SCAN+SOC single point with band energies, 2 runs (9 atoms, 96 k-points): 10 s (bands at 46 k-points) and 18 s (bands at 65 k-points) on 16 vCPUs (Intel Xeon).", "r²SCAN+SOC single point with band energies, 2 runs (9 atoms, 96 k-points): 17 s (bands at 13 k-points) and 34 s (bands at 15 k-points) on 4 vCPUs (Intel Xeon).", "Gaussian-process model of a hybrid's correction to the bands, 3 runs: 1 to 2 s each on 4 vCPUs (Intel Xeon), summing to 4 s.", "HSE06+SOC single point with band energies, 2 runs (9 atoms, 4×4×4 k-mesh, light settings): 2.0 min (bands at 17 k-points) and 3.6 min (bands at 22 k-points) on 16 vCPUs (Intel Xeon).", "BoltzTraP2, band interpolation and Boltzmann transport (9 atoms, 18 bands, 82 irreducible k-points): 10 s on 4 vCPUs (Intel Xeon).", "BoltzTraP2, band interpolation and search for valleys (9 atoms, 18 bands, 82 irreducible k-points): 2 s on 4 vCPUs (Intel Xeon).", "Together these used 1.7 vCPU-hours."]}}